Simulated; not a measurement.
{"formula": "PdO2", "space_group": "Pnnm", "property": "large polarons", "method": {"name": "r²SCAN, by Fröhlich's model and Feynman's solution of it, from the band masses, the Born charges and the vibrations at Γ", "program": "dft", "known_error": "In our tests on six simple semiconductors and halides, the electrons' coupling lay within 20% of the value that follows from measurements in five (listed by Devreese, arXiv:cond-mat/0004497) and was half of it in CuCl (whose measured phonon we took from memory), and holes, edges of d or f bands and compounds of Pb, Bi or Po weren't tested."}, "notes": ["Masses are in electron masses, at the polar phonons' energy from each band edge, and α is the Fröhlich coupling. The model leaves out short-range forces, which can trap a carrier whatever its α.", "Here k is in the reciprocal vectors of the cell that is given."], "caution": "Some of these results are doubtful; see the notes after them.", "values": {"electron_frohlich_coupling": 0.082, "electron_polaron_binding_meV": 5.1, "electron_polaron_mass_m_e": 1.9, "hole_frohlich_coupling": 0.065, "hole_polaron_binding_meV": 4.2, "hole_polaron_mass_m_e": 1.5, "mean_longitudinal_polar_phonon_meV": 62}, "structure": {"cell": {"a": 4.499, "b": 4.507, "c": 3.092}, "sites": [["Pd", "2a", 0, 0, 0], ["O", "4g", 0.3599, 0.2576, 0]], "relaxed_in": "r²SCAN", "starting_structure": "a calculated one from the Open Quantum Materials Database"}, "ground_state": {"method": "r²SCAN", "program": "dft", "energy_above_hull_meV_per_atom": 0, "magnetic_order": "none"}, "notes_on_the_results": {"notes": ["ε∞ is 21.05 and ε₀ is 22.9, and 1/ε∞ − 1/ε₀, as a mean over directions, is 0.00394. The longitudinal polar modes that screen most lie between 33 and 86 meV.", "Electrons, at a point near k = (0, 0.44, 0.39): the conductivity mass is 1.9, and α uses ⟨√m⟩² = 1.8. Summed over the polar modes, α is 0.08, and with a mean phonon of 62 meV the length √(ħ/2mω) is 5.8 Å. That is only a few atomic spacings, so the model's values are rough. The polaron is bound by 5.1 meV, and its mass is 1.9.", "Holes, at a point near k = (0, 0, 0.42): the conductivity mass is 1.4, and α uses ⟨√m⟩² = 1.3. Summed over the polar modes, α is 0.07, and with a mean phonon of 64 meV the length √(ħ/2mω) is 6.7 Å. The polaron is bound by 4.2 meV, and its mass is 1.5. With the band's anisotropy, the coupling adds to the polaron's mass, to first order, as α = 0.08 would in a round band. By direction and band, the masses run from about 0.63 to 2.5 or more, so one mass stands for them only roughly. Another valley at a point near k = (0.38, 0.45, 0), 0.10 eV further from the gap, is left out.", "Each band within 0.12 eV of an edge is calculated out to 0.4 Å⁻¹ from it, and interpolated smoothly between the calculated directions. The conductivity mass is from the carriers' mean squared speed in those bands, by Boltzmann's weights. Their kT is set to two fifths of the phonons' energy, so that a parabolic band's current would be carried at that energy.", "For the coupling and the range of masses, a band is taken as a parabola in each direction, which understates α and the polaron's mass where it flattens further out. Where it doesn't reach the phonons' energy, the parabola is fitted where it comes nearest to that, and is rough. In the coupling, a split-off band counts by its Boltzmann factor at 300 K, or is left out if it's over 0.04 eV away and flat in some direction. A polaron's mass is the conductivity mass times the factor that Feynman's whole solution gives for the ellipsoid that best fits its band.", "With so narrow a calculated gap, ε∞ and a light band's mass can be far off, and the polarons' values with them.", "The remaining notes are on the crystal's structure and ground state.", "In r²SCAN, a gap as narrow as this crystal's is often half the real one, or less."]}, "run_times": {"this_property": ["r²SCAN DFPT Γ-point phonons, permittivity and Born charges with their ground state (6 atoms, 350 k-points, further k-points of its own for the field's response): 21 s on 16 vCPUs (AMD EPYC).", "r²SCAN single point with band energies, 9 runs (6 atoms, 350 k-points): from 4 s (bands at 1 k-point) to 10 s (bands at 10 k-points) on 4 vCPUs, summing to 56 s.", "Together these used 9.3 vCPU-minutes."]}}